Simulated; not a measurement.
{"formula": "Na2AcScTe4", "space_group": "P2/m", "property": "refractive index and optical absorption", "method": {"name": "r²SCAN with spin–orbit coupling, by independent particles, with the shift that would give HSE06's gap without the coupling, and without excitons, local fields or phonons", "program": "dft", "known_error": "In our tests it missed 15 measured gaps of compounds of Tl, Pb or Bi by 0.4 eV on average, mostly too low, and eight refractive indices were 4% too high."}, "notes": ["Each transition is smeared by 0.1 eV, which limits how well an onset is placed.", "The onsets share the error of HSE06's gap. In our tests on 150 semiconductors to which it gave 1 to 4 eV, HSE06 missed the measured gap by 0.3 eV on average, and was up to about 1 eV too narrow in ionic ones.", "The remaining notes are on the crystal's structure and ground state.", "The gap in r²SCAN+rVV10 is typically 20 to 30% too narrow, by our tests.", "With spin–orbit coupling a gap in r²SCAN+rVV10 is usually too narrow, so it needn't be nearer the real one than the gap without."], "caution": "Some of these results are doubtful; see the notes after them.", "values": {"refractive_index_at_long_wavelengths": 2.64, "electronic_permittivity": 6.95, "refractive_index_at_589_nm": 3.19, "refractive_index_at_589_nm_by_polarisation": {"nearly perpendicular to the ab plane": 2.86, "along b": 3.29, "at 3° from a": 3.4}, "birefringence_at_long_wavelengths": 0.196, "birefringence_at_589_nm": 0.539, "abbe_number": null, "onset_of_direct_absorption_at_1_per_μm_eV": 2.13, "onset_above_band_gap_eV": 0.59, "onset_of_direct_absorption_at_10_per_μm_eV": 2.37, "direct_absorption_at_589_nm_per_μm": 0.8, "efficiency_of_an_ideal_solar_cell_0.5_μm_thick_by_direct_absorption_percent": 17.2}, "structure": {"cell": {"a": 7.824, "b": 4.484, "c": 7.87, "beta": 109.18}, "sites": [["Na", "1a", 0, 0, 0], ["Na", "1e", 0.5, 0.5, 0], ["Sc", "1f", 0, 0.5, 0.5], ["Ac", "1g", 0.5, 0, 0.5], ["Te", "2m", 0.2187, 0, 0.729], ["Te", "2n", 0.2236, 0.5, 0.2559]], "relaxed_in": "r²SCAN+rVV10", "starting_structure": "a calculated one from the Alexandria database"}, "ground_state": {"method": "r²SCAN+rVV10", "program": "dft", "energy_above_hull_meV_per_atom": 49, "magnetic_order": "none"}, "notes_on_the_results": {"notes": ["Every transition is moved up by 0.42 eV, which without the coupling would make the least direct gap 1.81 eV, as in HSE06. The coupling narrows r²SCAN's least direct gap by 0.26 eV, to 1.12 eV, which the shift makes 1.54 eV. It narrows r²SCAN's band gap by 0.26 eV, and the same change turns the 1.81 eV in HSE06 into 1.54 eV.", "Direct absorption that is under 1 per μm, but can still matter in a thick piece, begins at the least direct gap of 1.54 eV. The absorption at 589 nm is rough: near that height above the edge, a sum on this k-mesh without the coupling is up to 90% off the converged absorption. The absorption that is given below without the coupling is the converged one.", "Some polarisation reaches 1 per μm at 1.91 eV, and at 2.30 eV all of them do, a spread of 0.38 eV. The first polarisation lies along b and the last nearly perpendicular to the ab plane, 90° apart.", "Up to 9 eV, the mean ε₂, smoothed by 0.1 eV, has peaks of 6.3 at 2.6 eV and 8.4 at 6.2 eV.", "Light of 589 nm lies above the direct gap, so the index there is the real part of a complex one, which we haven't tested and which can change fast with the wavelength. The mean index rises by 0.4145 from 656 to 486 nm, for an Abbe number of 5.3, which doesn't count, since the crystal absorbs at or near those wavelengths.", "Sunlight (AM1.5G) offers 27.6 mA/cm² above the band gap of 1.54 eV, of which a film 500 nm thick on a mirror, with no reflection at its front, absorbs 15.2. With only the radiative loss of a perfect absorber with that gap, a film's efficiency would be 17.2%.", "Without the coupling, by the same functional and shift, absorption would reach 1 per μm at 2.30 eV, which is 0.49 eV above its band gap of 1.81 eV; the spread between polarisations would be 0.41 eV; at 589 nm the absorption would be 0.39 per μm and the index 3.08; a film's efficiency would be 15.5%."]}, "run_times": {"this_property": ["r²SCAN single point, 2 runs (8 atoms): 9 s (32 k-points) and 28 s (144 k-points) on 4 vCPUs (Intel Xeon).", "r²SCAN single point with band energies, 2 runs (8 atoms, 32 k-points): 22 s (bands at 31 k-points) and 35 s (bands at 94 k-points) on 4 vCPUs (Intel Xeon).", "HSE06 single point with band energies (8 atoms, 54 k-points, bands at 6 k-points): 44 s on 16 vCPUs (Intel Xeon).", "r²SCAN+SOC single point with band energies (8 atoms, 32 k-points, with a search for the band edges over many further k-points): 5.2 min on 16 vCPUs (Intel Xeon).", "r²SCAN+SOC single point with independent-particle optics (8 atoms, 54 k-points, 1,458-point k-mesh for the optics, 126 empty bands): 15 min on 32 vCPUs (AMD EPYC).", "r²SCAN single point with independent-particle optics (8 atoms, 54 k-points, 1,458-point k-mesh for the optics, 63 empty bands): 3.1 min on 16 vCPUs (Intel Xeon).", "r²SCAN single point with independent-particle optics (8 atoms, 60 k-points, 63 empty bands, k·p interpolation between the k-points): 11 min on 4 vCPUs (Intel Xeon).", "Together these used 11 vCPU-hours."]}}